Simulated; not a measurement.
{"material": "amorphous Si₆₉B₃₁ oxynitride with 45% N", "nominal_atomic_percent": {"B": 12.37, "N": 27.04, "O": 33.05, "Si": 27.53}, "how_its_cells_were_made": "The learned potential PET-MAD-S 1.6 cooled 6 melts of about 101 atoms (starting temperature 3800 to 4300 K) at 100 to 120 K/ps, with its pressure corrected to DFT's, to 45% of their starting temperature, and then to 300 K in a few ps. VASP, in r²SCAN+rVV10 without spin, then relaxed each glass's atoms and volume at 0 K. Springs kept the hot anions from pairing. So fast a quench leaves more disorder than a real glass has, and the composition may really crystallise or unmix.", "caution": "Some of these results are doubtful; see the notes after them.", "cell": "Number 1 of 6. One cell's values scatter about the glass's.", "atoms_in_the_cell": {"B": 13, "N": 27, "O": 33, "Si": 27}, "structure": {"method": "A learned potential's quench, last relaxed in r²SCAN+rVV10 by our DFT code.", "cubic_cell_side_angstrom": 10.765, "positions_angstrom": {"B": [[6.03, 1.3, 6.0], [6.66, 5.18, 3.33], [7.73, 8.7, 5.97], [10.38, 9.16, 7.71], [0.82, 6.03, 10.1], [6.11, 10.13, 7.25], [5.65, 7.73, 6.75], [10.65, 3.18, 3.53], [2.45, 0.64, 10.66], [1.25, 10.29, 1.48], [8.88, 1.64, 2.27], [9.53, 10.18, 5.95], [9.65, 2.85, 7.76]], "N": [[5.36, 7.16, 8.03], [6.83, 0.66, 6.92], [1.58, 10.33, 0.24], [6.45, 8.94, 6.57], [9.57, 2.93, 2.54], [8.54, 4.48, 0.14], [2.87, 8.4, 8.34], [0.96, 6.28, 8.67], [4.22, 8.64, 10.36], [4.6, 1.72, 2.64], [10.74, 10.69, 5.39], [3.99, 5.71, 9.46], [2.92, 3.26, 9.02], [0.18, 8.15, 6.79], [6.01, 10.54, 0.96], [0.56, 4.44, 3.92], [0.07, 3.64, 8.19], [1.2, 10.3, 2.85], [8.3, 2.98, 8.31], [3.14, 5.77, 4.5], [0.38, 2.02, 4.23], [9.19, 0.42, 2.99], [3.28, 0.58, 9.46], [8.45, 9.69, 5.18], [7.83, 1.92, 1.29], [5.18, 1.98, 5.34], [5.19, 2.21, 10.73]], "O": [[3.53, 7.37, 1.97], [8.34, 7.49, 6.2], [1.59, 1.77, 6.94], [4.03, 9.83, 2.41], [10.13, 7.03, 4.32], [7.07, 4.21, 2.48], [2.64, 1.69, 0.77], [1.29, 6.71, 2.72], [2.94, 3.09, 4.24], [5.88, 7.96, 1.71], [10.53, 6.6, 10.73], [7.19, 6.44, 3.27], [1.62, 5.16, 10.75], [9.66, 5.63, 2.19], [4.79, 4.87, 6.75], [3.18, 0.4, 4.5], [7.25, 0.88, 9.57], [10.24, 5.62, 6.41], [9.43, 10.05, 7.34], [0.28, 9.07, 8.9], [5.27, 7.14, 5.57], [8.07, 7.08, 0.74], [2.02, 4.23, 6.42], [8.17, 8.76, 2.7], [6.49, 4.8, 8.94], [9.01, 5.59, 8.64], [5.06, 10.13, 8.12], [6.45, 10.61, 3.63], [9.77, 2.04, 6.67], [5.7, 4.88, 4.26], [2.72, 8.45, 4.2], [3.63, 4.03, 0.95], [5.46, 2.34, 8.22]], "Si": [[0.01, 5.94, 3.31], [1.24, 7.91, 8.16], [6.6, 1.15, 0.28], [8.01, 10.09, 3.58], [4.07, 7.39, 9.16], [4.24, 2.06, 9.27], [3.97, 1.86, 4.24], [2.74, 7.03, 3.35], [8.25, 3.56, 1.57], [8.04, 4.43, 9.24], [7.34, 7.54, 2.1], [1.73, 3.23, 7.71], [0.35, 1.52, 5.9], [4.04, 2.46, 1.19], [3.05, 4.53, 10.26], [4.47, 8.52, 1.27], [5.42, 0.21, 2.41], [7.02, 1.76, 8.25], [4.71, 5.64, 5.29], [3.77, 9.78, 9.07], [2.75, 9.93, 3.58], [2.11, 4.37, 4.78], [10.73, 0.42, 3.74], [9.91, 7.12, 5.9], [9.23, 5.98, 0.67], [5.21, 5.46, 8.22], [10.48, 5.31, 7.97]]}}, "density": {"method": "The volume that VASP's r²SCAN+rVV10 gave after the learned potential's quench.", "known_error": "It was 4% from the measured density (root mean square) in 45 oxide glasses and dense films.", "g_per_cm3": 2.4}, "thermal_conductivity": {"method": "Calculated by the harmonic theory of Allen and Feldman, in r²SCAN+rVV10 without spin, by our plane-wave PAW DFT code. That relaxed the cell's atoms again at its volume, to 0.003 eV/Å, and found its force constants by perturbation theory, at 500 eV and Γ. They were interpolated to 4×4×4 wavevectors, with the long-ranged forces of the Born charges. A mode's diffusivity sums its couplings to the others by the heat flux, and we gave that sum's delta function a Gaussian's standard deviation of 1.9 meV, which is four spacings of the lower half of the modes. The modes have Bose–Einstein statistics, and the structure is frozen at every temperature. Anharmonicity, the long free paths of sound waves, any electrons' heat and a film's interfaces are left out.", "known_error": "It usually reads low, and it failed its check on films. For about 55 bulk oxide glasses at room temperature, it gave a median 0.8 of the measured value, and 0.65 to 1.1 for eight in ten. About a quarter of those were measured as diffusivities, which we multiplied by our own heat capacities. For 19 oxide and nitride films the median was 0.8 too, but that range was 0.5 to 1.6, and it predicted the changes between one laboratory's films no better than assuming none. In–Zn and In–Ga–Zn oxides read 0.45 to 0.75, and no oxide of Hf or Zr could be checked. Other temperatures are nearly unchecked, and the cold values can be much lower still, as Si₃N₄'s was at 100 K.", "at_300_k_w_per_m_k": 0.93, "along_x_y_and_z_at_300_k_w_per_m_k": [0.942, 0.948, 0.901], "by_temperature_w_per_m_k": {"100 K": 0.385, "150 K": 0.581, "200 K": 0.73, "250 K": 0.843, "300 K": 0.93, "400 K": 1.05, "500 K": 1.13, "600 K": 1.18}}, "dielectric_response": {"method": "Perturbation theory in r²SCAN+rVV10 by our DFT code, on a shifted 2×2×2 mesh, with the ions' part from the harmonic modes at Γ. One soft mode can dominate that part in a cell.", "known_error": "These weren't themselves checked against measurements. In 356 oxide cells both constants were a median 2% above those of a method in VASP, whose static constant erred by about 25% against measured oxides. That one was 1.6 to 1.8 times too high for five of nine films with much La or Zr, and only 0.4 to 0.6 of the four highest measured constants, those of Nb₂O₅, SrTa₂O₆, LaLuO₃ and a bismuth borate.", "electronic_dielectric_constant": 2.82, "static_dielectric_constant": 5.16, "mean_born_charges_e": {"B": 2.0, "N": -2.06, "O": -1.75, "Si": 3.24}}, "notes_on_the_results": {"caution": ["In this cell, as last relaxed in r²SCAN+rVV10 by our DFT code, boron has only two neighbours within 2 Å at 2 of 13 sites. The learned potential's fast quench often leaves such atoms, which a real glass needn't have. In r²SCAN+rVV10, cells with them typically have a harmonic mode at 1,800 to 2,100 cm⁻¹, which cells without them lack."]}, "run_times": ["r²SCAN+rVV10 relaxation, perturbation theory with a field and Allen–Feldman sums in our DFT code (100 atoms): 298 s on 16 vCPUs (AMD EPYC)."]}